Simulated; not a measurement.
{"formula": "ScTe2", "space_group": "Immm", "property": "Bader charges", "method": {"name": "r²SCAN+rVV10, with Bader's analysis of the density", "program": "our DFT code", "known_error": "In our tests on over 100 crystals, our DFT code's and VASP's mean charges of an element differed by 0.01 e in the median, and by about 0.3 e at most, in perchlorates, where our DFT code's match a calculation with all the electrons."}, "notes": ["Sites are numbered by element in the order of the structure's list, and are given only where an element's atoms differ by 0.05 e or more.", "A Bader charge is not an oxidation state: in a salt it's usually smaller, and in an alloy it also counts how the atoms share the space.", "Our own script averages the atoms' charges, and gives any maximum of the density on a bond between two like atoms of a non-metal or metalloid to those atoms.", "Electrons between the atoms, as in an electride, count as an atom's unless the density has a maximum there.", "The values leave out spin–orbit coupling."], "structure": {"cell": {"a": 3.978, "b": 5.927, "c": 13.742}, "sites": [["Sc", "4i", 0, 0, 0.3651], ["Te", "4g", 0, 0.2518, 0], ["Te", "4j", 0.5, 0, 0.2134]], "relaxed_in": "r²SCAN+rVV10", "starting_structure": "a calculated one from the Alexandria database"}, "values": {"mean_charges_e": {"Sc": 1.64, "Te": -0.82}, "charges_of_unlike_sites_e": {"Te1": -0.7, "Te2": -0.93}, "mean_basin_volumes_Å3": {"Sc": 11.9, "Te": 34.6}}, "ground_state": {"method": "r²SCAN+rVV10", "program": "our DFT code", "energy_above_hull_meV_per_atom": 56, "magnetic_order": "none"}, "run_times": {"this_property": ["Our DFT code, r²SCAN+rVV10 single point with Bader charges (6 atoms, 560 k-points): 21 s on 4 vCPUs (AMD EPYC)."]}}